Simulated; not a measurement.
{"formula": "BaCaOsO6", "space_group": "P312", "property": "refractive index and optical absorption", "method": {"name": "r²SCAN by independent particles, moved to HSE06's gap, without excitons, local fields, phonons or spin–orbit coupling", "program": "dft", "known_error": "In our tests on 54 crystals with direct gaps over 1.2 eV, it missed the refractive index measured below the gap by 3% on average, while Abbe numbers were about a quarter too high, and absorption near the edge was often only half the measured."}, "notes": ["If p, d or f levels of Os form a band edge, spin–orbit coupling mixes them, which can brighten a weak or forbidden transition, though not one that parity forbids.", "The onsets share the error of HSE06's gap. In our tests on 13 compounds of Ru, Rh or Os without moments, to which it gave under 2.3 eV, HSE06's gap was always wider than the measured one, by 0.35 eV on average.", "The remaining notes are on the crystal's structure and ground state.", "The gap in r²SCAN is typically 20 to 30% too narrow, by our tests."], "caution": "Some of these results are doubtful; see the notes after them.", "values": {"refractive_index_at_long_wavelengths": 2.27, "electronic_permittivity": 5.15, "refractive_index_at_589_nm": 2.51, "refractive_index_at_589_nm_by_polarisation": {"across c": 2.52, "along c": 2.49}, "birefringence_at_long_wavelengths": 0.026, "birefringence_at_589_nm": 0.031, "abbe_number": null, "onset_of_direct_absorption_at_1_per_μm_eV": 2.7, "onset_above_band_gap_eV": 0.24, "onset_of_direct_absorption_at_10_per_μm_eV": 2.97, "direct_absorption_at_589_nm_per_μm": 0, "efficiency_of_an_ideal_solar_cell_0.5_μm_thick_by_direct_absorption_percent": 7.9}, "structure": {"cell": {"a": 5.621, "c": 5.424}, "sites": [["Ba", "1a", 0, 0, 0], ["Ca", "1d", "1/3", "2/3", 0.5], ["Os", "1f", "2/3", "1/3", 0.5], ["O", "6l", 0.4052, 0.0576, 0.6966]], "relaxed_in": "r²SCAN", "starting_structure": "a calculated one from the Alexandria database"}, "ground_state": {"method": "r²SCAN", "program": "dft", "energy_above_hull_meV_per_atom": 37, "magnetic_order": "none"}, "notes_on_the_results": {"notes": ["Every transition is moved up by 0.90 eV, which makes the least direct gap 2.46 eV, as in HSE06. That is also its band gap.", "The transition across r²SCAN's least direct gap, at Γ, is forbidden or nearly so: its Kane energy 2|p|²/m is under 0.01 eV. The first transition at that point whose mean Kane energy is 1 eV or more lies 1.30 eV higher.", "The polarisations' onsets lie close together: their spread, from where one reaches 1 per μm to where all do, is 0.08 eV.", "Up to 9 eV, the mean ε₂, smoothed by 0.1 eV, has peaks of 15 at 3.8 eV, 4.3 at 5.3 eV and 4.2 at 8.7 eV.", "The mean index rises by 0.2846 from 656 to 486 nm, for an Abbe number of 5.3, which doesn't count, since the crystal absorbs at or near those wavelengths.", "Sunlight (AM1.5G) offers 6.7 mA/cm² above the band gap of 2.46 eV, of which a film 500 nm thick on a mirror, with no reflection at its front, absorbs 4.0. With only the radiative loss of a perfect absorber with that gap, a film's efficiency would be 7.9%.", "Spin–orbit coupling, which is left out, narrows the least direct gap by 0.08 eV, and may move the onsets by as much."]}, "run_times": {"this_property": ["HSE06 single point with band energies (9 atoms, 80 k-points, bands at 2 k-points): 13 s on 16 vCPUs (AMD EPYC).", "r²SCAN single point with independent-particle optics (9 atoms, 5×5×5 k-mesh, 82 bands, k·p interpolation between the k-points): 36 s on 4 vCPUs (Intel Xeon).", "r²SCAN single point with independent-particle optics (9 atoms, 5×5×5 k-mesh, 1 k-point for the optics, 30 empty bands): 9 s on 4 vCPUs (AMD EPYC).", "Together these used 6.5 vCPU-minutes."]}}